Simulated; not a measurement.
{"formula": "Cs2LiCdBr5", "space_group": "Cmc2_1", "property": "orbital make-up of the electronic states", "method": {"name": "r²SCAN+rVV10, with Löwdin's projections of the states", "program": "our DFT code", "known_error": "In our tests on 61 crystals, our DFT code and VASP agreed within 0.05 eV on a centre and 1 point on a share nine times in ten, but another choice of orbitals often changes a share by 10 to 60% of itself, and typically moves a centre by 0.1 eV, or by 0.3 for an early metal's d and 0.7 for a metal's p."}, "notes": ["Our DFT code projects the states on free atoms' orbitals, made orthogonal by Löwdin's method, and our own script averages over energy, so counts and shares are approximate.", "A shell's centre is the mean energy of the middle 80% of its filled states, over all its element's atoms, and its marks are the means around their 10% and 90% points. Its count includes its share of the bonds, so a formally empty shell has one too.", "In our tests against measurement (in arXiv:1505.05245 and arXiv:2007.11150), r²SCAN put the d states of Zn and Cd 1.6 to 3.2 eV too high.", "Energies are from the valence-band top, and states are counted down to −17 eV. A shell may have gaps between its marks, so its centre is a mean and needn't be a level. Weight in a distant band can pull a mark far out, and the centre too.", "The shares of the highest filled and the lowest empty state are means over any states that are degenerate with them. Those within 0.3 eV can differ, since a flatter band nearby can outweigh that state.", "The empty d shell of Cs isn't projected on, so the other atoms' shares take in part of that weight.", "These states are calculated without spin–orbit coupling, which would split Br 4p and Cs 5p.", "The remaining notes are on the crystal's structure and ground state.", "The gap of a halide in r²SCAN+rVV10 is typically 25 to 35% too narrow, by our tests."], "caution": "Some of these results are doubtful; see the notes after them.", "values": {"filled_shells": {"Cs 5p": {"electrons_per_atom": 6.0, "centre_eV": -6.44, "lower_mark_eV": -6.7, "upper_mark_eV": -6.2}, "Cd 4d": {"electrons_per_atom": 10.0, "centre_eV": -7.1, "lower_mark_eV": -7.2, "upper_mark_eV": -7.0}, "Br 4p": {"electrons_per_atom": 5.7, "centre_eV": -1.04, "lower_mark_eV": -2.5, "upper_mark_eV": -0.3}}, "shares_within_0.3_eV_of_the_valence_band_top_percent": {"Br 4p": 97, "Cd 4d": 1, "the rest": 3}, "shares_within_0.3_eV_of_the_conduction_band_bottom_percent": {"Br 4p": 20, "the rest": 80}, "shares_of_the_highest_filled_state_percent": {"Br 4p": 98, "the rest": 2}, "shares_of_the_lowest_empty_state_percent": {"Br 4p": 17, "the rest": 83}}, "structure": {"cell": {"a": 4.354, "b": 20.413, "c": 14.1}, "sites": [["Cs", "4a", 0, 0.1103, 0], ["Cs", "4a", 0, 0.1303, 0.3853], ["Li", "4a", 0, 0.4282, 0.2423], ["Cd", "4a", 0, 0.2094, 0.6716], ["Br", "4a", 0, 0.0751, 0.6478], ["Br", "4a", 0, 0.2833, 0.0426], ["Br", "4a", 0, 0.3081, 0.3079], ["Br", "4a", 0, 0.3389, 0.6905], ["Br", "4a", 0, 0.4969, 0.3828]], "relaxed_in": "r²SCAN+rVV10", "starting_structure": "a calculated one from the Alexandria database"}, "ground_state": {"method": "r²SCAN+rVV10", "program": "our DFT code", "energy_above_hull_meV_per_atom": 32, "magnetic_order": "none"}, "notes_on_the_results": {"notes": ["The highest energy at which Cs 5p holds most of the states is −6.07 eV, and the next band begins 2.55 eV above that.", "The rest of the states lies in shells that aren't named, such as most elements' outer s, or in no orbital, as between the atoms. At the conduction-band bottom it is so large that the named shells are a poor description. Most metals' empty p shells aren't projected on, so their neighbours' counts and shares take in part of that weight."]}, "run_times": {"this_property": ["Our DFT code, r²SCAN+rVV10 single point with density of states (18 atoms, 108 k-points, 676-point k-mesh for the density of states): 2.5 min on 16 vCPUs (Intel Xeon)."]}}